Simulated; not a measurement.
{"formula": "Sr6Sc2Al4O15", "space_group": "C2", "property": "point defect", "of": {"defect": "Zr on Sc's site"}, "method": {"name": "r²SCAN supercell at one k-point, searched from several starting structures in PBEsol, relaxed in VASP, given its energies by single points in our DFT code, corrected for its size, and set against HSE06's band edges", "program": "VASP 6.6.1 for the supercells' structures, with our DFT code for their energies, our DFT code for the band edges and the permittivity, and pydefect 0.10.1 for the correction", "known_error": "Twenty donors' levels were 0.15 eV from measured ones on average, but the seven deeper than 0.1 eV were 0.4 off and the worst 1.4; formation energies were 0.5 eV off for Schottky and Frenkel pairs, nearly all in halides, and a like calculation of neutral oxygen vacancies was 0.8 eV off. All those tests but the oxygen vacancies' had VASP's energies for the supercells, and not our DFT code's. The cells weren't relaxed again in our DFT code, which would usually change the energies only slightly."}, "notes": ["Charges from +1 to −1 were calculated, in a supercell of 108 atoms whose images lie 11.7 Å apart. There, at one mean-value k-point, away from Γ, VASP relaxed twelve defect structures with PBEsol, and then, with r²SCAN, the best at each charge that the defect held. A relaxation stops, often at its first step in the second functional, once it is predicted to gain under 4 meV more in the first or 8 meV in the second, and that gain is counted. One that runs out of steps may have up to 50 meV left. The size correction (after Kumagai and Oba) uses a static permittivity of 13.2 to 18.2 by axis.", "Where Zr has a partly filled d or f shell, its levels are less sure, since r²SCAN misplaces such a shell.", "Each charge's spin was chosen at a k-point that splits degenerate levels, and in PBEsol unless another came close there, so a higher one may be the true one. Only the nearest neighbours are listed, so longer bonds may be left out. HSE06 often makes so wide a gap too narrow, by a few tenths of an eV or, in the widest, by over 2 eV, so levels may lie further from one edge or both than is given, and one just inside the true gap may be missed. The edges' error also passes into the formation energies of charged states, and of those with a shallow or localised carrier.", "The remaining notes are on the crystal's structure and ground state.", "The gap in r²SCAN is typically 20 to 30% too narrow, by our tests."], "caution": "Some of these results are doubtful; see the notes after them.", "structure": {"cell": {"a": 17.215, "b": 5.626, "c": 7.559, "beta": 91.33}, "sites": [["Sr", "2a", 0, 0, 0], ["Sr", "2b", 0, 0.9401, 0.5], ["Sr", "4c", 0.1621, 0.5464, 0.9722], ["Sr", "4c", 0.1736, 0.5268, 0.4983], ["Sc", "4c", 0.1583, 0.0263, 0.2489], ["Al", "4c", 0.0153, 0.5007, 0.2283], ["Al", "4c", 0.1923, 0.0352, 0.7552], ["O", "2a", 0, 0.4846, 0], ["O", "4c", 0.0549, 0.2225, 0.2779], ["O", "4c", 0.0707, 0.6064, 0.6894], ["O", "4c", 0.0874, 0.7222, 0.2537], ["O", "4c", 0.1401, 0.03, 0.9535], ["O", "4c", 0.1616, 0.0296, 0.5303], ["O", "4c", 0.2383, 0.3012, 0.2278], ["O", "4c", 0.2472, 0.3006, 0.7664]], "relaxed_in": "r²SCAN", "starting_structure": "a guess, made by putting other elements into another crystal's structure, and relaxing or resizing it with learned potentials"}, "values": {"host_band_gap_eV": 5.78, "stable_charges": null, "transition_levels": [{"charges": "+1/0", "above_valence_band_eV": null, "below_conduction_band_eV": null}, {"charges": "0/-1", "above_valence_band_eV": null, "below_conduction_band_eV": null}], "formation_energy_with_fermi_level_at_valence_band_top_eV": {"+1": -3.95, "0": null, "-1": 6.47}, "formation_energy_with_fermi_level_in_mid_gap_eV": -1.06, "growth_for_these_energies": {"favours_the_defect": "most", "chemical_potentials_from_elements_at_0_K_eV": {"Zr": -0.94, "Sc": -1.71}, "in_equilibrium_with": ["solid ZrAl₂ from the Materials Project", "solid SrO from the Materials Project", "solid Sr₆Al₇O₁₆ (structure by analogy)", "solid SrZrO₃ from the Materials Project"]}, "unpaired_electrons": {"+1": 0, "0": 1, "-1": 0}}, "ground_state": {"method": "r²SCAN", "program": "our DFT code", "energy_above_hull_meV_per_atom": 0, "magnetic_order": "none"}, "notes_on_the_results": {"notes": ["Aligned by the mean electrostatic potential, HSE06's valence-band top lies 0.77 eV below r²SCAN's, and its conduction-band bottom 0.20 eV above r²SCAN's, whose gap is 4.81 eV with the supercell's settings. Unless it is said below, a deep level stays put while those edges move, so its depth changes by that edge's shift.", "The formation energies and levels are from single points in our DFT code with r²SCAN, at the same k-point, on the structures that VASP relaxed: the perfect cell's and the defect's at charges of +1, 0 and −1, and also as the trapped electron distorts it. The elements' energies are our DFT code's too, as the chemical potentials are. The structures, the spins, the orbitals that decide which states count and the relaxation that follows a capture are VASP's. So are r²SCAN's own gap and band edges above.", "The charges' crossing (+1/−1) lies 5.21 eV above the valence-band top.", "At a charge of +1, it has 6 O at 2.07 to 2.20 Å, where Sc had 6 O at 2.07 to 2.25 Å. At a charge of −1, it has 6 O at 2.05 to 2.22 Å, where Sc had 6 O at 2.07 to 2.25 Å, and one O atom has moved 1.3 Å away from the defect's site. At a charge of 0 the defect has the localised electron. 79% of its orbital is on one Zr. The Zr's 6 bonds to O, of 2.07 to 2.20 Å, lengthen by between 0.01 and 0.12 Å.", "The following capture's numbers are only for information, and aren't settled, since the energy of one of its two charges isn't. At a charge of 0 the defect can capture a hole from the valence-band top, which frees 4.77 eV. The atoms then move, by 2.7 amu^½ Å in mass-weighted distance, and give 1.22 eV to phonons, so the emission peaks at 3.56 eV. Of that relaxation, 0.40 eV is the correction for the cell's size, mostly for the ions' polarisation beyond it. The motion and its forces are only those within the cell. By the forces that set off that motion, the phonons' mean energy is 70 meV, and so the Huang–Rhys factor is 17. That makes the band 0.69 eV wide at half its height in the cold, and 0.74 eV at 300 K. The two states' parabolas cross 2.6 eV up, which is the classical barrier to capture without light. Any error in HSE06's gap passes into these energies.", "At a charge of 0 the electron settles deeply on Zr, whose empty d levels r²SCAN may put far too low, so that charge's energy and levels aren't settled.", "These numbers aren't settled, and are only for information. The charges that came out stable are +1, 0 and −1. With the Fermi level at the valence-band top, the formation energy came out at 0.82 eV at a charge of 0. A localised carrier's energy is from an orbital of the distorted cell without it, and moves with its band edge from r²SCAN to HSE06. Counted from the valence-band top, the runs put the level (+1/0) at 4.77 eV and the level (0/−1) at 5.65 eV.", "O₂ is taken as no richer than at 1000 K and 1 bar, and all else is at 0 K. With the Fermi level less than 3.95 eV above the valence-band top its energy is below zero, so it would form until it had pushed the Fermi level back."]}, "run_times": {"this_property": ["Our DFT code, r²SCAN single point (27 atoms, 24 k-points): 25 s on 4 vCPUs (Intel Xeon).", "Our DFT code, HSE06 single point with band energies (27 atoms, 15 k-points, bands at 2 k-points): 97 s on 16 vCPUs (Intel Xeon).", "Our DFT code, r²SCAN single point with band energies (27 atoms, 50 k-points, bands at 4 k-points): 13 s on 16 vCPUs (Intel Xeon).", "Our DFT code, r²SCAN DFPT Γ-point phonons, permittivity and Born charges with their ground state (27 atoms, 24 k-points, further k-points of its own for the field's response): 82 s on 16 vCPUs (Intel Xeon).", "pydefect, finite-size charge corrections, 20 runs: 2 to 4 s each on 4 vCPUs, summing to 47 s.", "Our DFT code, r²SCAN single point, 5 runs (108 atoms, 1 k-point): from 55 s to 3.7 min (spin-polarised) on 4 vCPUs (Intel Xeon), summing to 10 min.", "Our DFT code, r²SCAN single point with band energies (27 atoms, 50 k-points, bands at 14 k-points): 49 s on 4 vCPUs (Intel Xeon).", "Its runs, timed or not, include those on the perfect crystal, and any on an element, but not those behind its hull of competing phases."]}}